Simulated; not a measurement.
{"formula": "Nd2Ti2O5S2", "space_group": "I4/mmm", "property": "point defect", "of": {"defect": "Al on Ti's site"}, "method": {"name": "r²SCAN supercell at one k-point, searched from several starting structures in PBEsol, relaxed in VASP, given its energies by single points in our DFT code, corrected for its size, and set against HSE06's band edges", "program": "VASP 6.6.1 for the supercells' structures, with our DFT code for their energies, our DFT code for the band edges and the permittivity, and pydefect 0.10.1 for the correction", "known_error": "Twenty-four acceptors' levels were 0.26 eV from measured ones on average, and mostly too deep; formation energies were 0.5 eV off for Schottky and Frenkel pairs, nearly all in halides, and a like calculation of neutral oxygen vacancies was 0.8 eV off. All those tests but the oxygen vacancies' had VASP's energies for the supercells, and not our DFT code's. The cells weren't relaxed again in our DFT code, which would usually change the energies only slightly."}, "notes": ["Charges from +1 to −1 were calculated, in a supercell of 99 atoms whose images lie 11.5 Å apart. There, at one mean-value k-point, away from Γ, VASP relaxed ten defect structures with PBEsol, and then, with r²SCAN, the best at each charge that the defect held. A relaxation stops, often at its first step in the second functional, once it is predicted to gain under 4 meV more in the first or 8 meV in the second, and that gain is counted. One that runs out of steps may have up to 50 meV left. The size correction (after Kumagai and Oba) uses a static permittivity of 24 to 117 by axis.", "Aligned by the mean electrostatic potential, HSE06's valence-band top lies 0.37 eV below r²SCAN's, and its conduction-band bottom 0.45 eV above r²SCAN's, whose gap is 1.20 eV with the supercell's settings. The 4f electrons of Nd are held in the core, so any band edge, level or trapping that they would bring is left out. Unless it is said below, a deep level stays put while those edges move, so its depth changes by that edge's shift.", "Only the nearest neighbours are listed, so longer bonds may be left out.", "The remaining notes are on the crystal's structure and ground state.", "Nd is calculated as trivalent, with its 4f electrons held in the core, so their moment and levels are left out. Its PAW file is pslibrary's, regenerated with an added f projector that was set by agreement with VASP.", "The gap in r²SCAN is typically 20 to 30% too narrow, by our tests."], "caution": "Some of these results are doubtful; see the notes after them.", "structure": {"cell": {"a": 3.847, "c": 23.306}, "sites": [["Nd", "4e", 0, 0, 0.3349], ["Ti", "4e", 0, 0, 0.0769], ["O", "2a", 0, 0, 0], ["O", "8g", 0, 0.5, 0.0958], ["S", "4e", 0, 0, 0.2032]], "relaxed_in": "r²SCAN", "starting_structure": "a measured one from the Crystallography Open Database"}, "values": {"host_band_gap_eV": 2.03, "stable_charges": [0, -1], "transition_levels": [{"charges": "0/-1", "above_valence_band_eV": 0.0, "below_conduction_band_eV": 2.03, "kind": "shallow acceptor"}], "formation_energy_with_fermi_level_at_valence_band_top_eV": {"0": 1.67, "-1": 1.68}, "formation_energy_with_fermi_level_in_mid_gap_eV": 0.66, "growth_for_these_energies": {"favours_the_defect": "most", "chemical_potentials_from_elements_at_0_K_eV": {"Al": -4.63, "Ti": -5.3}, "in_equilibrium_with": ["solid Al₂O₃ from the Materials Project", "solid NdS₂ from the Materials Project", "solid Nd₂Ti₂O₇ from the Materials Project"]}}, "ground_state": {"method": "r²SCAN", "program": "our DFT code", "energy_above_hull_meV_per_atom": 0, "magnetic_order_without_4f_moments": "none"}, "notes_on_the_results": {"notes": ["The formation energies and levels are from single points in our DFT code with r²SCAN, at the same k-point, on the structures that VASP relaxed: the perfect cell's and the defect's at charges of +1 and −1. The elements' energies are our DFT code's too, as the chemical potentials are. The structures, the spins, the orbitals that decide which states count and the band masses are VASP's. So are r²SCAN's own gap and band edges above. Our DFT code holds the 4f electrons of Nd in the core too, with an f projector that was set by agreement with VASP.", "The level (0/−1) is shallow: no deeper state of its hole was found by a search that began in PBEsol, and a hydrogen-like model with a calculated band mass of 0.75 free-electron masses binds it by under 0.01 eV.", "At a charge of −1, it has 5 O at 1.77 to 1.95 Å, where Ti had 5 O at 1.79 to 1.97 Å.", "With the Fermi level at the valence-band top, the formation energy is 4.71 eV at a charge of +1. By these runs that charge is never stable, and in a larger cell the defect may not keep it.", "O₂ is taken as no richer than at 1000 K and 1 bar, and all else is at 0 K. With the Fermi level less than 0.35 eV below the conduction-band bottom its energy is below zero, so it would form until it had pushed the Fermi level back."]}, "run_times": {"this_property": ["Our DFT code, r²SCAN single point (11 atoms, 49 k-points): 8 s on 4 vCPUs (Intel Xeon).", "Our DFT code, HSE06 single point with band energies (11 atoms, 147 k-points, bands at 2 k-points): 2.1 min on 16 vCPUs (Intel Xeon).", "Our DFT code, r²SCAN single point with band energies (11 atoms, 144 k-points, bands at 4 k-points): 9 s on 4 vCPUs (Intel Xeon).", "Our DFT code, r²SCAN DFPT Γ-point phonons, permittivity and Born charges with their ground state (11 atoms, 128 k-points, 512-point k-mesh for the field's response in a reduced basis, 1,536-point k-mesh for the sum of the electric susceptibility): 11 min on 16 vCPUs (AMD EPYC).", "pydefect, finite-size charge corrections, 10 runs: 2 to 3 s each on 4 vCPUs, summing to 26 s.", "Our DFT code, r²SCAN single point, 3 runs (99 atoms, 1 k-point): from 72 s to 99 s (charged cell) on 16 vCPUs (Intel Xeon), summing to 4.3 min.", "Its runs, timed or not, include those on the perfect crystal, and any on an element, but not those behind its hull of competing phases."]}}